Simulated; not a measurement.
{"formula": "Cs2Ag2Ni(SCN)6·2H2O", "space_group": "P2_1/c", "property": "relaxed structure and formation energy", "method": {"name": "r²SCAN+rVV10", "program": "dft", "known_error": "On molecular and organic crystals with hydrogen in our tests, none with a Hubbard U, it put 14 formation energies 0.1 eV per atom below their measured enthalpies, and made volumes 5% too small, on average. Its competing phases and elements may have used any of our builds. Put on one zero, their energies agreed within 0.13 meV per atom in nine of ten, but about one magnetic run in fifty ended in another state."}, "notes": ["The hull is built from a list of measured and predicted phases of these elements, in the same method. Most of those were relaxed by a learned potential and then loosely by DFT, which in a few left the potential's cell as it was.", "In our tests the cohesive energies of 22 transition metals missed by 0.4 eV per atom on average, and a compound carries its elements' errors in proportion.", "A label such as C1 counts that element's sites, in the structure's order.", "Our list of phases has no other structure of this formula, so none was compared.", "Without a U, the gap in r²SCAN+rVV10 of a compound with moments on an open d shell can be several times too narrow.", "r²SCAN+rVV10 can choose the wrong magnetic order, or give one to a crystal that really has none."], "caution": "Some of these results are doubtful; see the notes after them.", "structure": {"cell": {"a": 7.309, "b": 19.091, "c": 7.295, "beta": 95.72}, "sites": [["Cs", "4e", 0.2223, 0.1166, 0.4589], ["Ag", "4e", 0.2788, 0.7079, 0.0517], ["Ni", "2a", 0, 0, 0], ["C", "4e", 0.0209, 0.659, 0.6231], ["C", "4e", 0.1916, 0.5451, 0.1542], ["C", "4e", 0.4788, 0.1512, 0.9576], ["O", "4e", 0.274, 0.0166, 0.1136], ["N", "4e", 0.0101, 0.604, 0.5522], ["N", "4e", 0.1002, 0.5182, 0.2571], ["N", "4e", 0.4773, 0.1011, 0.8633], ["H", "4e", 0.3344, 0.0414, 0.0192], ["H", "4e", 0.3454, 0.5265, 0.6364], ["S", "4e", 0.0329, 0.7345, 0.7306], ["S", "4e", 0.3077, 0.5785, 0.9958], ["S", "4e", 0.4744, 0.2194, 0.0935]], "relaxed_in": "r²SCAN+rVV10", "before_relaxation": {"source": "a calculated one from the Open Quantum Materials Database", "space_group": "P2_1/c", "cell": {"a": 7.429, "b": 18.678, "c": 7.628, "beta": 92.94}, "sites": [["Cs", "4e", 0.2391, 0.1142, 0.4694], ["Ag", "4e", 0.2652, 0.7127, 0.0021], ["Ni", "2a", 0, 0, 0], ["C", "4e", 0.0168, 0.6627, 0.6408], ["C", "4e", 0.1942, 0.5546, 0.1583], ["C", "4e", 0.4796, 0.1486, 0.9539], ["O", "4e", 0.2665, 0.02, 0.1097], ["N", "4e", 0.0001, 0.6035, 0.5891], ["N", "4e", 0.1109, 0.5341, 0.2761], ["N", "4e", 0.4821, 0.098, 0.8591], ["H", "4e", 0.33, 0.0461, 0.0184], ["H", "4e", 0.3404, 0.5237, 0.6316], ["S", "4e", 0.0392, 0.744, 0.7215], ["S", "4e", 0.3012, 0.5788, 0.9859], ["S", "4e", 0.4682, 0.2154, 0.0916]]}}, "values": {"formation_energy_eV_per_atom": -0.311, "energy_above_hull_meV_per_atom": 180, "cohesive_energy_eV_per_atom": 4.49, "band_gap_eV": 2.64, "gap_is_direct": false, "least_direct_gap_eV": 2.67, "density_g_per_cm3": 3.03, "volume_Å3_per_atom": 17.46, "magnetic_order": "ferromagnetic", "kind_of_order_is_decided_in_this_method": false, "net_moment_μB_per_formula_unit": 2.0, "dimensions_of_bonding": 3, "is_polar": false, "nearest_neighbours_Å": {"O–H": 0.98, "C–N": 1.17, "C–S": 1.63, "Ni–N": 2.01, "Ag–S": 2.52, "Cs–O": 3.21}, "neighbours": {"Cs": "1 O at 3.21 Å, 4 N at 3.29 to 3.95 Å, 3 C (1 at 3.35, 1 at 3.42 and 1 at 3.77 Å) and 7 S at 3.49 to 3.99 Å [1 more C at 3.98 Å]", "Ag": "5 S at 2.52 to 3.01 Å [distorted AgS₅ trigonal bipyramid]", "Ni": "4 N (2 at 2.01 and 2 at 2.02 Å) and 2 O at 2.11 Å [NiN₄O₂ octahedron, angles 87 to 93°]", "C1": "1 N at 1.17 Å, 1 S at 1.64 Å (N–C–S 177°) and 1 Cs at 3.77 Å", "C2": "1 N at 1.17 Å, 1 S at 1.63 Å (N–C–S 175°) and 2 Cs at 3.35 and 3.42 Å", "C3": "1 N at 1.18 Å and 1 S at 1.64 Å (N–C–S 178°)", "O": "2 H at 0.98 Å (105° apart), 1 Ni at 2.11 Å and 1 Cs at 3.21 Å", "N1": "1 C at 1.17 Å, 1 Ni at 2.02 Å (C–N–Ni 165°) and 1 Cs at 3.95 Å", "N2": "1 C at 1.17 Å, 1 Ni at 2.01 Å (C–N–Ni 157°) and 2 Cs at 3.29 and 3.54 Å", "N3": "1 C at 1.18 Å and 1 Cs at 3.34 Å", "H1 and H2": "1 O at 0.98 Å, facing 1 N at 1.93 to 1.98 Å (O–H···N 166 to 170°)", "S1": "1 C at 1.64 Å, 2 Ag at 2.57 and 2.85 Å and 2 Cs at 3.60 and 3.81 Å", "S2": "1 C at 1.63 Å, 1 Ag at 2.52 Å (C–S–Ag 102°) and 1 Cs at 3.49 Å", "S3": "1 C at 1.64 Å, 2 Ag at 2.59 and 3.01 Å and 2 Cs at 3.72 and 3.92 Å"}, "shortest_distances_of_other_pairs_Å": {"Ag–C": 3.22, "Ag–Ag": 3.99}, "lowest_mixture_of_other_formulas": [{"formula": "C3H6N6", "space_group": "P2_1/c", "share_of_atoms": 0.345, "formation_energy_eV_per_atom": -0.23}, {"formula": "C", "share_of_atoms": 0.138}, {"formula": "Cs2SO4", "space_group": "Pnma", "share_of_atoms": 0.121, "formation_energy_eV_per_atom": -2.108, "structure_is_from": "the Materials Project"}, {"formula": "NiS2", "space_group": "Pa-3", "share_of_atoms": 0.103, "formation_energy_eV_per_atom": -0.46, "structure_is_from": "the Materials Project"}, {"formula": "CsAg7S4", "space_group": "P4/n", "share_of_atoms": 0.099, "formation_energy_eV_per_atom": -0.319, "structure_is_from": "the Materials Project"}, {"formula": "Cs2S5", "space_group": "P2_12_12_1", "share_of_atoms": 0.092, "formation_energy_eV_per_atom": -0.779, "structure_is_from": "the Materials Project"}, {"formula": "N2", "space_group": "P4_2/mnm", "share_of_atoms": 0.069, "formation_energy_eV_per_atom": -0.047, "structure_is_from": "the Materials Project"}, {"formula": "AgS2", "space_group": "Pa-3", "share_of_atoms": 0.033, "formation_energy_eV_per_atom": -0.093, "structure_is_by_analogy": true}], "energy_above_that_mixture_meV_per_atom": 180}, "measured": ["Measured: volume 18.75 Å³/atom (293 K, diffraction)."], "notes_on_the_results": {"notes": ["DFT reaches this structure both by itself and after a learned potential has taken the relaxation's first steps. No distortion of lower symmetry was looked for, except any that an order of spins or orbitals brings, so the crystal may be unstable against one.", "Through its 5 S, Ag shares edges with 2 Ag. Through its 2 O and 4 N, Ni shares no corner. That count leaves out Cs and C.", "The formation energy is relative to bcc Cs, fcc Ag, ferromagnetic fcc Ni, graphite, O₂ molecules, N₂ molecules, H₂ molecules and orthorhombic S₈.", "The relaxed crystal is itself among the listed phases, and the Materials Project or the COD lists a sample in its space group.", "The magnetic order is undecided, since the lowest states are too close to rank with confidence. The spins lie 7.3 Å or more apart and hardly couple, so they would be paramagnetic at all but the lowest temperatures.", "The band gap is indirect, from the zone-boundary point k = (0.5, 0, 0) to Γ. Both edges of the gap belong to the minority spin. The least direct gap within one spin lies at the zone-boundary point k = (0.5, 0, 0). Here k is in the reciprocal axes of the conventional cell."]}, "run_times": {"relaxation_and_ground_state": ["The learned potential PET-OMat, first guess at the structure, which DFT may not use (58 atoms): 16 s on 4 vCPUs (AMD EPYC).", "r²SCAN+rVV10 single point, 17 runs: from 7 s (58 atoms, 9 k-points, light settings) to 41 s (58 atoms, 48 k-points, spin-polarised) on 16 vCPUs, summing to 6.6 min.", "r²SCAN+rVV10 relaxation, 3 runs (58 atoms, spin-polarised): from 40 s (12 k-points, 2 steps) to 2.5 min (12 k-points, 14 steps) on 16 vCPUs (Intel Xeon), summing to 4.3 min.", "r²SCAN+rVV10 single point with band energies, 2 runs (58 atoms, 48 k-points, spin-polarised): 56 s (bands at 43 k-points) and 72 s (bands at 21 k-points) on 16 vCPUs.", "Together these used 3.5 vCPU-hours."]}}